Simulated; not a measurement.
{"formula": "SrSn8", "space_group": "I4/mmm", "property": "orbital make-up of the electronic states", "method": {"name": "r²SCAN, with Löwdin's projections of the states", "program": "our DFT code", "known_error": "In our tests on 61 crystals, our DFT code and VASP agreed within 0.05 eV on a centre and 1 point on a share nine times in ten, but another choice of orbitals often changes a share by 10 to 60% of itself, and typically moves a centre by 0.1 eV, or by 0.3 for an early metal's d and 0.7 for a metal's p."}, "notes": ["Our DFT code projects the states on free atoms' orbitals, made orthogonal by Löwdin's method, and our own script averages over energy, so counts and shares are approximate.", "A shell's centre is the mean energy of the middle 80% of its filled states, over all its element's atoms, and its marks are the means around their 10% and 90% points. Its count includes its share of the bonds, so a formally empty shell has one too.", "Energies are from the Fermi level, and states are counted down to −17 eV. A shell may have gaps between its marks, so its centre is a mean and needn't be a level. Weight in a distant band can pull a mark far out, and the centre too.", "Densities of states are of both spins, and are converged to about 5%, except beside narrow peaks and in dips. Those at the Fermi level are averaged over about 0.1 eV, so beside a steep edge they take in its tail.", "The rest of the states lies in shells that aren't named, such as most elements' outer s, or in no orbital, as between the atoms. Most metals' empty p shells aren't projected on, so their neighbours' counts and shares take in part of that weight.", "The empty d shell of Sr is projected on for the shares, and not for the counts.", "The d shell of Sr is wide enough to take in part of the neighbours' states, so its weight at the Fermi level can be too high.", "These states are calculated without spin–orbit coupling, which would split Sn 5p.", "The remaining notes are on the crystal's structure and ground state.", "r²SCAN puts grey tin, the reference for Sn, about 0.1 eV per atom too far below white tin, the metal (against the real difference in Mehl et al., arXiv:2010.07168). So a metal's formation energy can be about 0.1 eV too high for each Sn atom, as our fit to measured intermetallics also finds, with a wide scatter. That changes its energy above the hull only where elemental Sn is a competing phase."], "caution": "The crystal's structure or ground state is in some doubt; see the notes after the results.", "values": {"filled_shells": {"Sn 5s": {"electrons_per_atom": 1.7, "centre_eV": -6.63, "lower_mark_eV": -9.9, "upper_mark_eV": -2.0}, "Sn 5p": {"electrons_per_atom": 2.4, "centre_eV": -3.04, "lower_mark_eV": -8.2, "upper_mark_eV": -0.5}}, "states_at_the_fermi_level_per_eV_per_atom": 0.56, "mean_states_per_eV_per_atom_in_ranges_from_the_fermi_level": {"−1.5 to 0 eV": 0.49, "−0.3 to 0 eV": 0.57, "0 to 0.3 eV": 0.55, "0 to 1.5 eV": 0.54}, "shares_at_the_fermi_level_percent": {"Sn 5p": 75, "Sn 5s": 11, "Sr 4d": 9, "the rest": 4}, "states_at_the_fermi_level_per_eV_per_atom_of_its_element": {"Sr 4d": 0.46, "Sn 5s": 0.071, "Sn 5p": 0.47}}, "structure": {"cell": {"a": 11.093, "c": 4.196}, "sites": [["Sr", "2a", 0, 0, 0], ["Sn", "8h", 0.318, 0.318, 0], ["Sn", "8i", 0.3403, 0, 0]], "relaxed_in": "r²SCAN", "starting_structure": "a calculated one from the Alexandria database"}, "ground_state": {"method": "r²SCAN", "program": "our DFT code", "energy_above_hull_meV_per_atom": 215, "magnetic_order": "none"}, "notes_on_the_results": {"notes": ["Within 1.5 eV of the Fermi level the density of states, per eV and atom and averaged over about 0.1 eV, is highest (0.62) at the upper end of that range. Within 1.5 eV of the Fermi level it is lowest (0.43) at −0.85 eV.", "The remaining notes are on the crystal's structure and ground state.", "The crystal's relaxation moved far from the starting structure."]}, "run_times": {"this_property": ["Our DFT code, r²SCAN single point with density of states, 2 runs (9 atoms, 9×9×9 k-mesh, 17×17×17 k-mesh for the density of states): 35 to 63 s each on 16 vCPUs.", "Of these, the runs added for the analysis of the shells (methods run: r²SCAN) used 9.3 vCPU-minutes.", "Of these, the runs added for the analysis of the Fermi level (methods run: r²SCAN) used 17 vCPU-minutes.", "A calculation may also rest on runs that weren't added for it."]}}